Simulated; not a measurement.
{"formula": "C16H9N3O2", "space_group": "Cc", "property": "refractive index and optical absorption", "method": {"name": "r²SCAN+rVV10 by independent particles, moved to HSE06's gap, without excitons, local fields, phonons or spin–orbit coupling", "program": "dft", "known_error": "In our tests on three crystals of molecules or rare-gas atoms the refractive index was 6 to 9% too high, partly because their relaxed cells are denser than the measured ones."}, "notes": ["Local fields, which are strong in a molecule or a molecular ion, would lower the index most along its bonds, and can halve the birefringence, though they hardly changed a carbonate's.", "The onsets rest on HSE06's gap, which is too narrow in such crystals, and leave out excitons, which lower a real edge and so take back much of that error, or reverse it. In our two tests, that gap lay 0.3 and 0.4 eV above the measured edge of absorption.", "Coordinates of k are in the reciprocal axes of the conventional cell.", "The remaining notes are on the crystal's structure and ground state.", "In a crystal of molecules, the gap in r²SCAN+rVV10 was typically 35 to 45% narrower than by G₀W₀ in our tests."], "structure": {"cell": {"a": 23.743, "b": 6.19, "c": 8.066, "beta": 94.73}, "sites": [["C", "4a", 0, 0.0816, 0], ["C", "4a", 0.0196, 0.3989, 0.8366], ["C", "4a", 0.037, 0.2381, 0.9496], ["C", "4a", 0.1437, 0.2505, 0.9539], ["C", "4a", 0.1579, 0.2652, 0.7803], ["C", "4a", 0.1834, 0.2359, 0.0886], ["C", "4a", 0.2199, 0.2592, 0.7626], ["C", "4a", 0.2382, 0.2656, 0.6027], ["C", "4a", 0.2443, 0.2379, 0.0742], ["C", "4a", 0.2603, 0.2458, 0.9005], ["C", "4a", 0.2955, 0.2632, 0.5799], ["C", "4a", 0.3176, 0.2404, 0.8754], ["C", "4a", 0.3352, 0.2517, 0.7161], ["C", "4a", 0.4258, 0.2545, 0.3189], ["C", "4a", 0.4441, 0.4124, 0.4341], ["C", "4a", 0.4638, 0.1002, 0.27], ["H", "4a", 0.0152, 0.0422, 0.5875], ["H", "4a", 0.0491, 0.4782, 0.3031], ["H", "4a", 0.207, 0.2707, 0.4963], ["H", "4a", 0.3085, 0.2686, 0.4546], ["H", "4a", 0.3475, 0.2263, 0.9839], ["H", "4a", 0.3799, 0.2511, 0.6978], ["H", "4a", 0.382, 0.2517, 0.2682], ["H", "4a", 0.4148, 0.4673, 0.973], ["H", "4a", 0.4503, 0.0227, 0.6795], ["O", "4a", 0.1228, 0.2799, 0.6615], ["O", "4a", 0.279, 0.2332, 0.1946], ["N", "4a", 0.0936, 0.2354, 0.0221], ["N", "4a", 0.1027, 0.2133, 0.1897], ["N", "4a", 0.1568, 0.2147, 0.2295]], "relaxed_in": "r²SCAN+rVV10", "starting_structure": "a measured one from the Crystallography Open Database"}, "values": {"refractive_index_at_long_wavelengths": 1.92, "electronic_permittivity": 3.67, "refractive_index_at_589_nm": 2.02, "refractive_index_at_589_nm_by_polarisation": {"along b": 1.65, "at 25° from c": 2.09, "at 30° from a": 2.27}, "birefringence_at_long_wavelengths": 0.507, "birefringence_at_589_nm": 0.613, "abbe_number": 9.9, "onset_of_direct_absorption_at_1_per_μm_eV": 3.0, "onset_above_band_gap_eV": 0.0, "onset_of_direct_absorption_at_10_per_μm_eV": 3.35, "direct_absorption_at_589_nm_per_μm": 0, "efficiency_of_an_ideal_solar_cell_0.5_μm_thick_by_direct_absorption_percent": 4.6}, "ground_state": {"method": "r²SCAN+rVV10", "program": "dft", "energy_above_hull_meV_per_atom": 298, "magnetic_order": "none"}, "notes_on_the_results": {"notes": ["Every transition is moved up by 0.74 eV, which makes the least direct gap 2.99 eV, as in HSE06. That is also its band gap.", "The transition across r²SCAN+rVV10's least direct gap, at the zone-boundary point k = (1, 0, 0), is weak: its Kane energy 2|p|²/m is 0.02 eV, as a mean over polarisations. The first transition at that point whose mean Kane energy is 1 eV or more lies 1.31 eV higher.", "Some polarisation reaches 1 per μm at 2.99 eV, and at 3.17 eV all of them do, a spread of 0.18 eV. The first polarisation lies at 16° from c and the last along b, 90° apart.", "Up to 10 eV, the mean ε₂, smoothed by 0.1 eV, has 7 peaks, of which the lowest in energy and the most prominent are 2.8 at 3.7 eV, 3.4 at 4.4 eV, 3.5 at 5.1 eV and 4.1 at 6.2 eV.", "Sunlight (AM1.5G) offers 1.9 mA/cm² above the band gap of 2.99 eV, of which a film 500 nm thick on a mirror, with no reflection at its front, absorbs 1.9. With only the radiative loss of a perfect absorber with that gap, a film's efficiency would be 4.6%.", "The remaining notes are on the crystal's structure and ground state.", "Its volume ends 7% smaller than in the measured structure from which it began. The calculation leaves out thermal and zero-point expansion."]}, "run_times": {"this_property": ["HSE06 single point with band energies (60 atoms, 25 k-points, bands at 6 k-points): 45 s on 32 vCPUs (AMD EPYC).", "r²SCAN+rVV10 single point with independent-particle optics (60 atoms, 36 k-points, 244 bands, k·p interpolation between the k-points): 49 s on 16 vCPUs (AMD EPYC).", "r²SCAN+rVV10 single point with independent-particle optics (60 atoms, 36 k-points, 1 k-point for the optics, 78 empty bands): 48 s on 16 vCPUs (AMD EPYC).", "Together these used 50 vCPU-minutes."]}}